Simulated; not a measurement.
{"formula": "TiNiGe", "space_group": "Pnma", "property": "Seebeck coefficient against doping and temperature", "of": {"carriers": "holes"}, "method": {"name": "Boltzmann equation at a constant relaxation time, on r²SCAN's bands with spin–orbit coupling", "program": "The DFT code and BoltzTraP2 26.3.1", "known_error": "In our tests on six undoped semimetals at 300 K, it had the wrong sign in four, and missed the measured coefficients by 9 to 177 μV/K. In later tests with the DFT code on ScAs and WSi₂, whose bands overlap by over 1 eV, it had the right signs, and missed their small coefficients by up to 7 μV/K. Our only test on a doped crystal whose bands overlap by over 0.1 eV in r²SCAN was Cu₃SbSe₄, which is really a semiconductor, and there it missed measured coefficients by up to 340 μV/K."}, "notes": ["BoltzTraP2 interpolated the bands from 692 k-points that symmetry leaves distinct, and misses further points near the edges by about 2 meV.", "Each mass is that of one parabolic band with as many holes and the same conductivity or Seebeck coefficient. Those are of the holes alone, and count the undoped crystal's own among them.", "The values without an axis are for grains of all orientations side by side.", "While one sign of carrier conducts, the coefficient depends on how the relaxation time changes with energy, and not on its length. The second set of values has scattering in proportion to the density of states, which in doped crystals missed measurements by more, nearly always falling short, and sometimes had the wrong sign. Among undoped semimetals it had the measured sign in CoSi, NbP, NbAs, TaAs and ScAs, but on r²SCAN's bands not in Fe₂VAl.", "Doping only moves the Fermi level in the static crystal's bands, which is crude at 10²¹ per cm³. Phonon drag and polarons are left out, and whether the crystal can be so doped or so heated isn't calculated.", "The remaining notes are on the crystal's structure and ground state.", "A real form can lie above another if it is made at high pressure or temperature. DFT can also misrank two forms, as r²SCAN puts rutile above anatase, and hcp Co above bcc."], "caution": "Some of these results are doubtful; see the notes after them.", "structure": {"cell": {"a": 6.231, "b": 3.723, "c": 7.092}, "sites": [["Ti", "4c", 0.0246, 0.25, 0.1874], ["Ni", "4c", 0.1374, 0.25, 0.56], ["Ge", "4c", 0.2575, 0.25, 0.8796]], "relaxed_in": "r²SCAN", "starting_structure": "a calculated one from the Materials Project"}, "values": {"net_doping_per_cm3": [1e+18, 1e+19, 1e+20, 1e+21], "seebeck_coefficient_microvolt_per_K": {"300 K": [-27, -27, -21, 51], "600 K": [-33, -32, -25, 37], "900 K": [-34, -34, -30, 10]}, "seebeck_coefficient_with_scattering_by_density_of_states_microvolt_per_K": {"300 K": [-24, -24, -28, -28], "600 K": [-25, -26, -28, -43], "900 K": [-23, -23, -25, -37]}, "seebeck_coefficient_by_axis_microvolt_per_K": {"a": {"300 K": [21, 22, 25, 32], "600 K": [-2, -2, 6, 44], "900 K": [-30, -30, -25, 17]}, "b": {"300 K": [-28, -28, -22, 52], "600 K": [-21, -20, -14, 43], "900 K": [-8, -8, -5, 27]}, "c": {"300 K": [-58, -58, -55, 67], "600 K": [-70, -70, -63, 22], "900 K": [-73, -73, -69, -22]}}, "conductivity_over_relaxation_time_1e18_per_ohm_m_s": {"300 K": [18, 18, 17, 22], "600 K": [23, 23, 23, 24], "900 K": [30, 30, 30, 29]}, "conductivity_over_relaxation_time_by_axis_1e18_per_ohm_m_s": {"a": {"300 K": [11, 11, 11, 17], "600 K": [13, 13, 13, 16], "900 K": [18, 18, 18, 18]}, "b": {"300 K": [28, 28, 26, 33], "600 K": [34, 34, 34, 36], "900 K": [42, 42, 42, 43]}, "c": {"300 K": [16, 16, 15, 16], "600 K": [22, 22, 21, 19], "900 K": [30, 30, 29, 27]}}, "undoped_seebeck_coefficient_microvolt_per_K": {"300 K": -27, "600 K": -33, "900 K": -34}, "undoped_seebeck_coefficient_with_scattering_by_density_of_states_microvolt_per_K": {"300 K": -24, "600 K": -25, "900 K": -23}, "undoped_seebeck_coefficient_by_axis_microvolt_per_K": {"a": {"300 K": 21, "600 K": -3, "900 K": -30}, "b": {"300 K": -28, "600 K": -21, "900 K": -8}, "c": {"300 K": -58, "600 K": -70, "900 K": -73}}, "undoped_conductivity_over_relaxation_time_1e18_per_ohm_m_s": {"300 K": 18, "600 K": 23, "900 K": 30}, "undoped_conductivity_over_relaxation_time_by_axis_1e18_per_ohm_m_s": {"a": {"300 K": 11, "600 K": 13, "900 K": 18}, "b": {"300 K": 28, "600 K": 34, "900 K": 42}, "c": {"300 K": 16, "600 K": 22, "900 K": 30}}, "undoped_carriers_of_each_sign_per_cm3": {"300 K": 1.9e+20, "600 K": 4.1e+20, "900 K": 8.5e+20}, "fermi_level_below_the_valence_band_top_eV": {"300 K": [0.12, 0.12, 0.14, 0.23], "600 K": [0.12, 0.13, 0.13, 0.2], "900 K": [0.13, 0.13, 0.13, 0.18]}, "conductivity_mass_in_electron_masses": {"300 K": [0.78, 0.78, 0.84, 1.3], "600 K": [1.2, 1.2, 1.3, 1.7], "900 K": [1.9, 1.9, 2.0, 2.2]}, "seebeck_mass_in_electron_masses": {"300 K": [1.0, 1.0, 1.1, 2.2], "600 K": [1.7, 1.7, 1.7, 2.2], "900 K": [2.2, 2.2, 2.2, 2.4]}, "highest_power_factor_over_relaxation_time_1e10_W_per_m_K2_s": {"300 K": 5.7, "600 K": 3.3, "900 K": 0.3}, "doping_at_that_power_factor_per_cm3": {"300 K": 1e+21, "600 K": 1e+21, "900 K": 1e+21}, "seebeck_coefficient_at_that_power_factor_microvolt_per_K": {"300 K": 51, "600 K": 37, "900 K": 10}, "overlap_of_these_bands_eV": 0.19}, "ground_state": {"method": "r²SCAN", "program": "dft", "energy_above_hull_meV_per_atom": 48, "magnetic_order": "none"}, "notes_on_the_results": {"notes": ["The undoped crystal's own electrons and holes change the coefficient by 10 μV/K or more up to 10²¹ per cm³ at 300 K, up to 10²¹ at 600 K and up to 10²¹ at 900 K, and the second set's often at heavier doping and lower temperature too. Those values, of which some even have their sign reversed, hang on the overlap, and on giving electrons and holes the same relaxation time. HSE06 gives these bands no gap.", "The bands have an overlap of 0.19 eV, against an overlap of 0.22 eV without spin–orbit coupling. A narrow gap or an overlap can change much with the method, and these results with it.", "Within 0.3 eV of their top, the valence bands have maxima at a point near k = (0.4, 0, 0) (2 valleys). Here k is in the reciprocal axes of the conventional cell. Valleys with a barrier of under 15 meV between them count as one.", "If the real crystal has a gap, even HSE06 may leave it too narrow or closed, since the structure was relaxed without one, which can move the bonds that set it.", "The undoped values hang on the overlap, and the coefficient above all on the assumption that electrons and holes have the same relaxation time.", "The highest power factor is sought among the dopings of 10¹⁷ to 10²¹ per cm³ that give the coefficient the carriers' own sign, and leave the Fermi level within 0.5 eV of the overlap. At 300, 600 and 900 K it is still rising at one of those limits. At 300, 600 and 900 K its coefficient is under 100 μV/K in size, so the carriers' own conduction of heat would leave a poor thermoelectric.", "The remaining notes are on the crystal's structure and ground state.", "The crystal lies 48 meV per atom above another structure of this formula, one built by analogy with a form of TiPtGe, in space group F-43m."]}, "run_times": {"this_property": ["r²SCAN+SOC single point with band energies, 6 runs (12 atoms, 320 k-points): from 32 s (bands at 52 k-points) to 63 s (bands at 175 k-points) on 16 vCPUs (AMD EPYC), summing to 5.1 min.", "BoltzTraP2, band interpolation and Boltzmann transport (12 atoms, 16 bands, 692 irreducible k-points): 39 s on 4 vCPUs (AMD EPYC).", "BoltzTraP2, band interpolation and search for valleys (12 atoms, 16 bands, 692 irreducible k-points): 27 s on 4 vCPUs (AMD EPYC).", "Together these used 86 vCPU-minutes."]}}